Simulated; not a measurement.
{"formula": "Ge(SeO3)2", "space_group": "Pa-3", "property": "point defect", "of": {"defect": "As on Ge's site"}, "method": {"name": "r²SCAN supercell at one k-point, searched from several starting structures in PBEsol, relaxed in VASP, given its energies by single points in our DFT code, corrected for its size, and set against HSE06's band edges", "program": "VASP 6.6.1 for the supercells' structures, with our DFT code for their energies, our DFT code for the band edges and the permittivity, and pydefect 0.10.1 for the correction", "known_error": "Twenty donors' levels were 0.15 eV from measured ones on average, but the seven deeper than 0.1 eV were 0.4 off and the worst 1.4; formation energies were 0.5 eV off for Schottky and Frenkel pairs, nearly all in halides, and a like calculation of neutral oxygen vacancies was 0.8 eV off. All those tests but the oxygen vacancies' had VASP's energies for the supercells, and not our DFT code's. The cells weren't relaxed again in our DFT code, which would usually change the energies only slightly. A capture's relaxation and emission peak are more sensitive to that."}, "notes": ["Charges from +1 to −1 were calculated, in a supercell of 72 atoms whose images lie 11.0 Å apart. There, at one mean-value k-point, away from Γ, VASP relaxed eight defect structures with PBEsol, and then, with r²SCAN, the best at each charge that the defect held. A relaxation stops, often at its first step in the second functional, once it is predicted to gain under 4 meV more in the first or 8 meV in the second, and that gain is counted. One that runs out of steps may have up to 50 meV left. The size correction (after Kumagai and Oba) uses a static permittivity of 7.7.", "The remaining notes are on the crystal's structure and ground state.", "The gap in r²SCAN is typically 20 to 30% too narrow, by our tests."], "caution": "Some of these results are doubtful; see the notes after them.", "structure": {"cell": {"a": 7.799}, "sites": [["Ge", "4a", 0, 0, 0], ["Se", "8c", 0.3297, 0.3297, 0.3297], ["O", "24d", 0.0279, 0.7384, 0.4699]], "relaxed_in": "r²SCAN", "starting_structure": "a calculated one from the Materials Project"}, "values": {"host_band_gap_eV": 5.09, "stable_charges": [1, -1], "transition_levels": [{"charges": "+1/-1", "above_valence_band_eV": 3.64, "below_conduction_band_eV": 1.45}], "formation_energy_with_fermi_level_at_valence_band_top_eV": {"+1": -2.47, "0": 1.33, "-1": 4.8}, "formation_energy_with_fermi_level_in_mid_gap_eV": 0.07, "growth_for_these_energies": {"favours_the_defect": "most", "chemical_potentials_from_elements_at_0_K_eV": {"As": -1.51, "Ge": -3.47}, "in_equilibrium_with": ["O₂ gas at 1000 K and 1 bar", "elemental Se", "solid AsO₂ from the Materials Project"]}, "capture_of_a_carrier": {"charge_before": -1, "captures": "hole", "zero_phonon_line_eV": 3.47, "relaxation_energy_eV": 1.03, "mean_phonon_energy_meV": 74, "huang_rhys_factor": 14.0, "classical_barrier_to_nonradiative_capture_eV": 1.44, "emission_peak_if_radiative_eV": 2.44, "emission_width_at_300_K_eV": 0.69}}, "ground_state": {"method": "r²SCAN", "program": "our DFT code", "energy_above_hull_meV_per_atom": 5, "magnetic_order": "none"}, "notes_on_the_results": {"notes": ["Aligned by the mean electrostatic potential, HSE06's valence-band top lies 0.74 eV below r²SCAN's, and its conduction-band bottom 0.44 eV above r²SCAN's, whose gap is 3.91 eV with the supercell's settings. Unless it is said below, a deep level stays put while those edges move, so its depth changes by that edge's shift.", "The formation energies and levels are from single points in our DFT code with r²SCAN, at the same k-point, on the structures that VASP relaxed: the perfect cell's and the defect's at charges of +1, 0 and −1. The elements' energies are our DFT code's too, as the chemical potentials are. The structures, the spins, the orbitals that decide which states count and the relaxation that follows a capture are VASP's. So are r²SCAN's own gap and band edges above, and the energy by which the perfect crystal traps a carrier, which therefore compares only roughly with the energies here.", "The level (+1/−1) takes more than one electron at once (negative U), and there the charge 0 lies 0.17 eV higher.", "At a charge of +1, it has 6 O at 1.84 Å, where Ge had 6 O at 1.89 Å. At a charge of −1, it has 6 O at 2.05 to 2.11 Å, where Ge had 6 O at 1.89 Å.", "At a charge of −1 the defect can capture a hole from the valence-band top, which frees 3.47 eV. The atoms then move, by 2.7 amu^½ Å in mass-weighted distance, and give 1.03 eV to phonons, so the emission peaks at 2.44 eV. Of that relaxation, 0.29 eV is the correction for the cell's size, mostly for the ions' polarisation beyond it. The motion and its forces are only those within the cell. By the forces that set off that motion, the phonons' mean energy is 74 meV, and so the Huang–Rhys factor is 14. That makes the band 0.65 eV wide at half its height in the cold, and 0.69 eV at 300 K. The two states' parabolas cross 1.4 eV up, which is the classical barrier to capture without light. Any error in HSE06's gap passes into these energies. This capture is at the level (0/−1), 3.47 eV above the valence-band top and 1.62 eV below the conduction-band bottom. That isn't among the levels above, since the state at a charge of 0 misses being stable by 0.17 eV where it comes nearest. In that state, with one unpaired electron, it has 6 O at 1.95 Å, where Ge had 6 O at 1.89 Å. Stiff modes rule the phonons' mean energy, so the Huang–Rhys factor is a lower bound. The hole is taken from its band's edge, though by this method it first traps itself in this crystal, by 0.43 eV, which would lower the zero-phonon line by as much. In our tests in GaN, this method's emission peaks were 0.15 to 0.9 eV too low.", "O₂ is taken as no richer than at 1000 K and 1 bar, and all else is at 0 K. With the Fermi level less than 2.47 eV above the valence-band top, or less than 0.29 eV below the conduction-band bottom, its energy is below zero, so it would form until it had pushed the Fermi level back.", "Only the nearest neighbours are listed, so longer bonds may be left out. HSE06 often makes so wide a gap too narrow, by a few tenths of an eV or, in the widest, by over 2 eV, so levels may lie further from one edge or both than is given, and one just inside the true gap may be missed. The edges' error also passes into the formation energies of charged states, and of those with a shallow or localised carrier.", "The remaining notes are on the crystal's structure and ground state.", "The crystal lies 5 meV per atom above another structure of this formula, one from the Materials Project in space group P2_1/c."]}, "run_times": {"this_property": ["Our DFT code, r²SCAN single point (36 atoms, 3×3×3 k-mesh): 11 s on 4 vCPUs (AMD EPYC).", "Our DFT code, HSE06 single point with band energies (36 atoms, 3×3×3 k-mesh, bands at 1 k-point): 56 s on 16 vCPUs (AMD EPYC).", "Our DFT code, r²SCAN single point with band energies (36 atoms, 54 k-points, bands at 4 k-points): 21 s on 4 vCPUs (AMD EPYC).", "Our DFT code, r²SCAN DFPT Γ-point phonons, permittivity and Born charges with their ground state (36 atoms, 3×3×3 k-mesh, further k-points of its own for the field's response): 76 s on 16 vCPUs (AMD EPYC).", "pydefect, finite-size charge corrections, 8 runs: 2 s each on 4 vCPUs (AMD EPYC), summing to 16 s.", "Our DFT code, r²SCAN single point, 4 runs (72 atoms, 1 k-point): from 21 s to 52 s (spin-polarised) on 4 vCPUs (Intel Xeon), summing to 2.1 min.", "Its runs, timed or not, include those on the perfect crystal, and any on an element, but not those behind its hull of competing phases."]}}